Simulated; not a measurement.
{"formula": "Sc3ZnGa", "space_group": "Cmcm", "property": "magnetic ground state among collinear orders", "method": {"name": "r²SCAN", "program": "dft", "known_error": "On metals with no moment on V to Ni or in an f shell in our tests, it told rightly whether a magnet has a net moment or is an antiferromagnet in 4 of 7, gave moments to 7 of 18 that have no magnetic order, and made weak magnets' moments several times too large. Its competing phases and elements may have used any of our builds. Put on one zero, their energies agreed within 0.13 meV per atom in nine of ten, but about one magnetic run in fifty ended in another state."}, "notes": ["The moments are spins alone, and a site's is that within a sphere whose radius is about 0.4 of its atom's shortest bond.", "A label such as Sc1 counts that element's sites, in the structure's order.", "The polarisation is averaged over about 0.1 eV.", "r²SCAN can give a metal moments that are too large, or that the real one lacks, and can choose the wrong order."], "caution": "Some of these results are doubtful; see the notes after them.", "values": {"magnetic_order": "ferromagnetic", "kind_of_order_is_decided_in_this_method": true, "net_moment_μB_per_formula_unit": 1.73, "magnetisation_T": 0.2, "site_moments_μB": {"Sc1": 0.41, "Sc2": 0.12, "Sc3": 0.43}, "spin_polarisation_at_fermi_level_percent": 7, "list_of_orders": [{"order": "parallel spins", "energy_meV_per_magnetic_atom": 0}, {"order": "spins opposed in none of the Sc3–Sc3 pairs at 3.21 Å, none of the Sc1–Sc1 pairs at 4.76 Å, none of the Sc3–Sc3 pairs at 4.76 Å and all of the Sc1–Sc3 pairs at 6.60 Å", "energy_meV_per_magnetic_atom": 16.0}, {"order": "spins opposed in half of the Sc1–Sc1 pairs at 4.76 Å (0.4 μB on only 1/3 of the Sc)", "energy_meV_per_magnetic_atom": 20}]}, "structure": {"cell": {"a": 4.757, "b": 17.533, "c": 4.757}, "sites": [["Sc", "4c", 0, 0.0622, 0.25], ["Sc", "4c", 0, 0.2504, 0.25], ["Sc", "4c", 0, 0.4386, 0.25], ["Zn", "4c", 0, 0.8474, 0.25], ["Ga", "4c", 0, 0.6547, 0.25]], "relaxed_in": "r²SCAN", "starting_structure": "a calculated one from the Alexandria database"}, "ground_state": {"method": "r²SCAN", "program": "dft", "energy_above_hull_meV_per_atom": 48}, "notes_on_the_results": {"notes": ["By their coarse meshes of k-points, the list's energies can be several meV off.", "This is the lowest state found from 21 collinear starts. The list's distances and energies, per magnetic atom, are from rougher runs with fewer k-points, on the structure relaxed from parallel spins. With the two compared states relaxed and with the full k-points, the best other state of short period lies 12.2 meV per magnetic atom higher. An order that turns over less often, as with two layers up and two down, or unevenly, as with one spin in four, lies closer to parallel spins, at +8.7 meV per magnetic atom with the full k-points, but isn't counted as the best other state. The list leaves out further states, from +33 up. The atoms that count as magnetic here are 2/3 of the Sc."]}}